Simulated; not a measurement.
{"formula": "SrIr2", "space_group": "Fd-3m", "property": "magnetic ground state among collinear orders", "method": {"name": "r²SCAN", "program": "dft", "known_error": "On metals with no moment on V to Ni or in an f shell in our tests, it told rightly whether a magnet has a net moment or is an antiferromagnet in 4 of 7, gave moments to 7 of 18 that have no magnetic order, and made weak magnets' moments several times too large. Its competing phases and elements may have used one too. Put on one zero, their energies agreed within 0.13 meV per atom in nine of ten, but about one magnetic run in fifty ended in another state."}, "notes": ["The moments are spins alone, and a site's is that within a sphere whose radius is about 0.4 of its atom's shortest bond.", "The values with spin–orbit coupling rest on a further run, with no atom moved and the spins started along c. All the others leave it out.", "The polarisation is averaged over about 0.1 eV.", "A real form can lie above another if it is made at high pressure or temperature. DFT can also misrank two forms, as r²SCAN puts rutile above anatase, and hcp Co above bcc."], "caution": "Some of these results are doubtful; see the notes after them.", "structure": {"origin_choice": 2, "cell": {"a": 7.7}, "sites": [["Sr", "8a", 0.125, 0.125, 0.125], ["Ir", "16d", 0.5, 0.5, 0.5]], "relaxed_in": "r²SCAN", "starting_structure": "a calculated one from the Materials Project"}, "values": {"magnetic_order": "ferromagnetic", "kind_of_order_is_decided_in_this_method": true, "net_moment_μB_per_formula_unit": 0.48, "magnetisation_T": 0.099, "site_moments_μB": {"Ir": 0.26}, "spin_polarisation_at_fermi_level_percent": 4, "with_spin_orbit": {"sizes_of_spin_moments_μB": {"Ir": 0.15}, "net_spin_moment_μB_per_formula_unit": 0.28}, "without_it_on_the_same_k_points": {"sizes_of_spin_moments_μB": {"Ir": 0.26}, "net_spin_moment_μB_per_formula_unit": 0.5}, "list_of_orders": [{"order": "parallel spins", "energy_meV_per_magnetic_atom": 0}, {"order": "no moments", "energy_meV_per_magnetic_atom": 5.0}]}, "ground_state": {"method": "r²SCAN", "program": "dft", "energy_above_hull_meV_per_atom": 52}, "notes_on_the_results": {"notes": ["By their coarse meshes of k-points, the list's energies can be several meV off.", "The crystal lies 52 meV per atom above another structure of this formula, one from our own calculations in space group P4_132.", "DFT often gives a metal weak moments that the real one lacks, so this one's may not be real.", "This is the lowest state found from six collinear starts. The list's distances and energies, per Ir, are from rougher runs with fewer k-points, on the structure relaxed from parallel spins. With the full k-points, and relaxed only where that promised a gain, the best other state lies 6.0 meV per Ir higher.", "Spin–orbit coupling takes the ground state's density of states at the Fermi level from 0.63 to 0.91 per eV per atom. So large a change may come from a sharp peak, and is then unreliable."]}}